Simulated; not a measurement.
{"material": "amorphous Al₄₆Hf₁₉La₁₈Zr₁₇ oxide", "family": "amorphous high-κ oxides", "design": {"base": "Al", "second": "Hf", "second_percent": 19, "third": "Zr", "third_percent": 17, "fourth": "La", "fourth_percent": 18, "nitrogen": 0}, "nominal_atomic_percent": {"Al": 17.16, "Hf": 7.09, "La": 6.72, "O": 62.69, "Zr": 6.34}, "method": "One cell of this glass, which learned potentials quenched from the melt and DFT then relaxed. One cell's values scatter about the glass's. Springs kept the hot anions from pairing. So fast a quench leaves more disorder than a real glass has, and the composition may really crystallise or unmix. VASP then calculated the cells in r²SCAN+rVV10 at one k-point, without spin. A cell counts as relaxed if no force is over 0.15 eV/Å. A learned potential proposes how the ions follow a strain or a field, and directions in which it slides are pinned. That can leave one cell's modulus a fifth too high. The moduli are Voigt's averages, an upper bound. Neighbours are counted within 1.32 times the cation's usual distance to its three nearest anions, and their means are over the cations. The mean bond length averages each kind of bond's median. The formation energy is from the elements' crystals and molecules, whose runs had their own cutoff and k-meshes, with no correction. The electrons' responses are plain r²SCAN's. The spectrum is of independent electrons on a finer mesh, with the empty bands raised by HSE06's shift. Tauc's line is fitted where α is 30,000 to 200,000 per cm, and no gap is given where it ends well below the cells' lowest transitions. The index is at 633 nm, from ε∞ in a finite field, with that spectrum's dispersion.", "check_against_measurements": {"summary": "Against measurements on dense films and bulk glasses of oxides and oxynitrides, this method's mean error, and its root-mean-square error in a change, were: density 1% low and 5% (45 cases); Young's modulus 18% low and 21% (29 cases); index 1% high and 3% (34 cases); dielectric constant κ 3% low and 37% (76 cases); Tauc gap 13% low and 23% (31 cases, and 1 with no value). Over amorphous materials of all sorts, they were 1% high and 2% for 50 bond lengths, and 1% high and 13% for 53 coordination numbers. No formation energy or thermal conductivity was compared.", "properties": {"density": {"bar": "met", "least_change_taken_as_resolved": "12%"}, "Young's modulus": {"bar": "missed, with an error in a change of 21% (23% among films), against a bar of 11% and 64% for predicting no change", "least_change_taken_as_resolved": "26%"}, "refractive index": {"bar": "missed, with an error in a change of 4.1% among films, against a bar of 3.5% and 19% for predicting no change", "least_change_taken_as_resolved": "7%"}, "dielectric constant κ": {"bar": "missed, with an error in a change of 37% (45% among films), against a bar of 15% and 90% for predicting no change", "least_change_taken_as_resolved": "57%"}, "Tauc gap": {"bar": "missed, with an error in a change of 23%, against a bar of 9% and 39% for predicting no change", "least_change_taken_as_resolved": "26%"}, "mean bond length": {"bar": "missed, with an error in a change of 2.7% among films, against a bar of 2% and 22% for predicting no change", "least_change_taken_as_resolved": "4%"}, "mean coordination number": {"bar": "missed, with an error in a change of 13% (15% among films), against a bar of 10% and 69% for predicting no change", "least_change_taken_as_resolved": "17%"}}}, "atoms_in_the_cell": {"Al": 17, "Hf": 7, "La": 7, "O": 62, "Zr": 6}, "density_g_per_cm3": 5.483, "youngs_modulus_gpa": 101.282, "mean_coordination": 5.595, "mean_bond_length_angstrom": 2.091, "formation_energy_ev_per_atom": -3.516, "static_dielectric_constant": 16.36, "refractive_index": 1.913, "tauc_gap_ev": 5.6, "bulk_modulus_gpa": 108.547, "shear_modulus_gpa": 37.666, "electronic_dielectric_constant": 3.572, "hse06_gap_between_levels_at_gamma_ev": 5.152, "failures": [], "structure_from_the_learned_potential": {"cubic_cell_side_angstrom": 10.87, "positions_angstrom": {"Al": [[9.96, 3.285, 2.362], [8.638, 2.305, 0.172], [1.322, 3.832, 8.998], [3.602, 0.753, 6.63], [7.19, 6.879, 9.046], [6.726, 0.49, 5.989], [0.994, 2.913, 6.111], [8.42, 1.132, 8.366], [6.68, 9.638, 8.317], [9.633, 9.013, 8.578], [10.166, 5.905, 3.502], [2.598, 8.756, 4.315], [4.419, 3.563, 8.011], [3.64, 8.838, 8.549], [0.824, 5.254, 0.823], [2.854, 7.125, 2.106], [5.527, 8.291, 10.864]], "Hf": [[1.393, 1.844, 0.883], [0.366, 7.822, 6.206], [7.707, 0.164, 2.582], [2.989, 10.018, 0.867], [2.286, 4.186, 3.27], [6.582, 5.207, 5.832], [8.13, 5.89, 1.068]], "La": [[1.316, 0.217, 8.812], [9.267, 4.674, 8.246], [10.588, 8.774, 1.434], [8.215, 8.566, 4.947], [5.34, 1.404, 10.302], [4.41, 5.07, 0.135], [0.732, 0.458, 4.105]], "O": [[0.745, 8.831, 8.007], [10.052, 4.868, 1.338], [3.088, 10.434, 4.638], [2.014, 3.926, 1.056], [4.999, 3.093, 1.174], [5.07, 0.923, 5.599], [2.536, 9.008, 9.973], [2.879, 4.393, 8.438], [0.335, 3.477, 7.604], [9.538, 4.288, 3.797], [1.861, 4.328, 5.382], [3.06, 0.849, 10.628], [10.378, 8.144, 10.027], [6.724, 9.281, 3.213], [4.97, 9.96, 0.702], [5.709, 6.709, 9.913], [1.97, 1.442, 6.252], [10.471, 2.126, 5.337], [3.553, 5.516, 2.55], [0.988, 5.853, 2.883], [1.729, 6.79, 0.575], [4.715, 4.758, 6.635], [4.291, 7.515, 1.065], [4.123, 1.865, 7.909], [9.165, 7.006, 2.465], [6.635, 3.642, 4.447], [6.6, 6.765, 4.595], [0.58, 5.196, 9.86], [5.256, 9.064, 9.148], [0.784, 2.677, 2.885], [10.22, 2.228, 0.908], [3.635, 2.845, 3.859], [5.952, 1.262, 2.805], [0.85, 6.229, 7.486], [3.172, 7.167, 8.257], [5.417, 3.683, 9.404], [7.83, 3.757, 0.878], [7.644, 0.945, 0.684], [7.256, 6.186, 7.462], [8.326, 4.247, 6.243], [8.725, 2.568, 9.318], [9.554, 10.224, 2.859], [6.734, 9.709, 6.581], [6.909, 0.387, 8.852], [9.442, 8.532, 6.869], [2.411, 7.364, 5.556], [6.973, 7.793, 1.008], [8.491, 2.227, 2.909], [1.183, 2.336, 9.815], [10.019, 6.805, 4.998], [7.824, 1.662, 6.786], [7.874, 8.539, 8.975], [3.977, 7.9, 3.559], [0.841, 10.7, 0.542], [3.249, 10.169, 7.537], [2.636, 0.704, 2.295], [8.398, 5.998, 9.978], [6.383, 5.474, 2.085], [7.85, 0.495, 4.635], [0.811, 9.147, 4.766], [2.012, 8.758, 2.383], [9.705, 10.802, 8.583]], "Zr": [[8.546, 2.653, 4.995], [2.771, 5.783, 6.717], [1.257, 7.274, 9.36], [5.787, 7.499, 2.789], [6.506, 3.325, 2.406], [4.201, 1.026, 3.665]]}}, "structure_relaxed_by_dft": {"cubic_cell_side_angstrom": 10.852, "positions_angstrom": {"Al": [[9.958, 3.277, 2.371], [8.644, 2.326, 0.161], [1.312, 3.809, 8.983], [3.573, 0.697, 6.557], [7.171, 6.876, 9.034], [6.716, 0.485, 5.978], [0.972, 2.898, 6.083], [8.423, 1.145, 8.347], [6.671, 9.623, 8.295], [9.627, 8.999, 8.565], [10.17, 5.893, 3.482], [2.593, 8.746, 4.363], [4.387, 3.511, 7.968], [3.634, 8.805, 8.534], [0.834, 5.237, 0.82], [2.816, 7.102, 2.14], [5.521, 8.299, 0.005]], "Hf": [[1.42, 1.833, 0.893], [0.359, 7.789, 6.213], [7.674, 0.163, 2.558], [3.007, 9.961, 0.881], [2.302, 4.192, 3.27], [6.548, 5.194, 5.821], [8.116, 5.908, 1.071]], "La": [[1.341, 0.213, 8.797], [9.256, 4.699, 8.199], [10.578, 8.765, 1.439], [8.218, 8.531, 4.908], [5.323, 1.392, 10.278], [4.374, 5.068, 0.092], [0.74, 0.448, 4.093]], "O": [[0.718, 8.808, 8.007], [10.062, 4.895, 1.4], [3.103, 10.426, 4.68], [2.029, 3.926, 1.067], [4.988, 3.112, 1.147], [5.072, 0.935, 5.579], [2.53, 8.998, 9.955], [2.871, 4.371, 8.431], [0.332, 3.448, 7.589], [9.544, 4.276, 3.809], [1.839, 4.317, 5.371], [3.065, 0.822, 10.635], [10.353, 8.118, 10.021], [6.679, 9.27, 3.201], [4.997, 9.973, 0.714], [5.691, 6.717, 9.91], [1.952, 1.432, 6.199], [10.442, 2.108, 5.301], [3.585, 5.513, 2.535], [1.039, 5.896, 2.904], [1.729, 6.776, 0.579], [4.685, 4.719, 6.608], [4.235, 7.577, 1.071], [4.062, 1.815, 7.872], [9.147, 7.014, 2.486], [6.617, 3.659, 4.414], [6.594, 6.751, 4.579], [0.583, 5.168, 9.857], [5.243, 9.068, 9.141], [0.809, 2.682, 2.888], [10.227, 2.253, 0.898], [3.648, 2.858, 3.845], [5.945, 1.281, 2.76], [0.83, 6.196, 7.487], [3.15, 7.137, 8.265], [5.391, 3.658, 9.357], [7.844, 3.78, 0.869], [7.646, 0.963, 0.661], [7.195, 6.193, 7.445], [8.278, 4.238, 6.236], [8.733, 2.588, 9.288], [9.511, 10.18, 2.877], [6.72, 9.684, 6.559], [6.912, 0.389, 8.827], [9.414, 8.492, 6.864], [2.414, 7.348, 5.578], [6.96, 7.779, 1.009], [8.484, 2.225, 2.88], [1.224, 2.322, 9.81], [10.012, 6.774, 4.993], [7.826, 1.652, 6.765], [7.864, 8.53, 8.967], [3.945, 7.881, 3.585], [0.849, 10.682, 0.574], [3.227, 10.109, 7.496], [2.656, 0.692, 2.303], [8.381, 5.988, 9.957], [6.375, 5.48, 2.074], [7.801, 0.521, 4.598], [0.812, 9.134, 4.793], [1.995, 8.755, 2.403], [9.706, 10.791, 8.561]], "Zr": [[8.517, 2.649, 4.972], [2.759, 5.746, 6.714], [1.255, 7.249, 9.36], [5.752, 7.482, 2.796], [6.495, 3.345, 2.383], [4.215, 1.036, 3.651]]}}, "run_times": ["melt and quench on the learned potential PET-MAD-S 1.6 (with VASP's single points, to correct its pressure), 6 runs (99 to 102 atoms): 6,356 to 7,311 s each on 4 vCPUs (AMD EPYC).", "r²SCAN+rVV10 relaxation in VASP, 6 runs (99 to 102 atoms): 374 to 1,374 s each on 16 vCPUs (AMD EPYC, Intel Xeon).", "r²SCAN response to a field in VASP, 4 runs (99 to 102 atoms): 1,603 to 2,340 s each on 16 vCPUs (AMD EPYC, Intel Xeon).", "r²SCAN+rVV10 force constants in VASP, 4 runs (99 to 102 atoms): 609 to 1,028 s each on 16 vCPUs (AMD EPYC, Intel Xeon).", "r²SCAN+rVV10 elastic constants in VASP, 6 runs (99 to 102 atoms): 1,044 to 1,789 s each on 16 vCPUs (AMD EPYC, Intel Xeon).", "HSE06 levels in VASP, 4 runs (99 to 102 atoms): 236 to 332 s each on 16 vCPUs (AMD EPYC).", "r²SCAN optical spectrum in VASP, 4 runs (99 to 102 atoms): 750 to 1,381 s each on 16 vCPUs (AMD EPYC, Intel Xeon)."]}